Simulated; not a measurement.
{"formula": "MgTa2O6", "space_group": "P4_2/mnm", "property": "surface energy and band edges", "of": {"face": "(1 0 0)", "termination": "3 O, with MgTa2 at 0.93 Å beneath it as cut"}, "method": {"name": "r²SCAN on a slab, with HSE06 for the band edges that are marked so", "program": "dft", "known_error": "In our tests on ten faces, ionisation energies were on average 0.4 eV off in HSE06 and 0.8 in r²SCAN, and up to 1.1 and 1.7 too low (MgO), and seven faces' affinities 0.3 and 0.4 eV off on average, and up to 0.9 and 1.2; the surface energy is untested."}, "notes": ["The cut breaks 9.2 Ta–O (1.99 Å) and 4.6 Mg–O (2.08 Å) bonds per nm², for the two new faces together.", "The slab is bare and stoichiometric. A learned potential (PET-OMat) chose its cut and starting positions, from which r²SCAN relaxed it, with its middle held. A reconstruction may have been missed.", "The values leave out spin–orbit coupling.", "The remaining notes are on the crystal's structure and ground state.", "A real form can lie above another if it is made at high pressure or temperature. DFT can also misrank two forms, as r²SCAN puts rutile above anatase, and hcp Co above bcc.", "In a wide-gap oxide of Ti, V, Nb, Ta, Mo or W, the gap in r²SCAN is typically 0 to 15% below the measured edge of absorption, by our tests."], "values": {"surface_energy_J_per_m2": 1.29, "ionisation_energy_eV": 8.28, "electron_affinity_eV": 4.88, "ionisation_energy_hse06_eV": 9.06, "electron_affinity_hse06_eV": 4.62, "gap_at_face_eV": 3.4, "tensile_surface_stress_averaged_over_directions_N_per_m": -0.1, "outer_atoms_move_out_from_slab_middle_A": {"O": 0.07}}, "structure": {"cell": {"a": 4.724, "c": 9.191}, "sites": [["Mg", "2a", 0, 0, 0], ["Ta", "4e", 0, 0, 0.3322], ["O", "4f", 0.3106, 0.3106, 0], ["O", "8j", 0.2977, 0.2977, 0.3244]], "relaxed_in": "r²SCAN", "starting_structure": "a measured one from the Crystallography Open Database", "slab": {"atoms": 90, "thickness_A": 23.6, "surface_cell": {"a": 4.72, "b": 9.19, "gamma": 90.0}}}, "ground_state": {"method": "r²SCAN", "program": "dft", "energy_above_hull_meV_per_atom": 6, "magnetic_order": "none"}, "notes_on_the_results": {"notes": ["The remaining notes are on the crystal's structure and ground state.", "The crystal lies 6 meV per atom above another structure of this formula, one built by analogy with a form of CdTa₂O₆, in space group Pbcn."]}, "run_times": {"this_property": ["The learned potential PET-OMat, first guess at the structure, which DFT may not use (18 atoms): 11 s on 4 vCPUs (AMD EPYC).", "The learned potential PET-OMat, screening and relaxations of candidate slabs, 3 runs (at most 128 atoms): from 3.1 min (1 face) to 7.9 min (13 faces) on 16 vCPUs, summing to 14 min.", "r²SCAN relaxation in a fixed cell, 2 runs (cell with vacuum): 13 s (72 atoms, 6 k-points, 6 steps) and 36 s (108 atoms, 4 k-points, 9 steps) on one H100 GPU.", "r²SCAN relaxation in a fixed cell, 6 runs (cell with vacuum): from 88 s (54 atoms, 8 k-points, 5 steps) to 29 min (180 atoms, 4 k-points, 7 steps) on 16 vCPUs, summing to 59 min.", "r²SCAN single point, 9 runs (cell with vacuum): from 18 s (72 atoms, 9 k-points) to 6.8 min (180 atoms, 6 k-points) on 16 vCPUs, summing to 17 min.", "r²SCAN single point, 7 runs: from 6 s (18 atoms, 72 k-points) to 93 s (54 atoms, 10 k-points, cell with vacuum) on 4 vCPUs, summing to 3.5 min.", "r²SCAN single point with band energies, 4 runs (cell with vacuum): from 3.0 min (108 atoms, 9 k-points, bands at 14 k-points) to 29 min (180 atoms, 6 k-points, bands at 12 k-points) on 16 vCPUs, summing to 42 min.", "r²SCAN single point with band energies, 2 runs (18 atoms, bands at 1 k-point): 3 s (32 k-points) and 4 s (75 k-points) on 4 vCPUs (AMD EPYC).", "HSE06 single point with band energies (18 atoms, 32 k-points, bands at 1 k-point): 28 s on 16 vCPUs (Intel Xeon).", "HSE06 single point, 3 runs (cell with vacuum): from 7.4 min to 21 min (both of those: 54 atoms, 6 k-points) on 16 vCPUs, summing to 38 min.", "HSE06 single point, unfinished (108 atoms, 4 k-points, cell with vacuum): 5.0 h on 32 vCPUs (Intel Xeon).", "Together these used 206 vCPU-hours and 50 s of an H100.", "These runs were for 4 cuts of its faces together."]}}